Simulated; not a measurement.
{"formula": "TiFe4Sn", "space_group": "F-43m", "property": "electric field gradients and quadrupole couplings", "method": {"name": "r²SCAN", "program": "dft", "known_error": "In our tests on 74 crystals, none a known magnet or with a U, 83 quadrupole couplings lay typically 10% from the measured ones, but small ones can be far off, and in four salts with nearly degenerate d orbitals Fe's Mössbauer splittings were mostly 1.6 to 3 times too large."}, "notes": ["The gradients are for atoms at rest. Vzz is the tensor's principal value of largest size.", "Spin–orbit coupling is left out, which can move the gradients at and beside Sn. In our tests it moved some heavy elements' by next to nothing, and Bi's in Bi₂Se₃ by over half.", "The gradients are those of the magnetic state, whose order, uneven filling of the orbitals or slight distortion can give a site a gradient or an asymmetry that the structure's symmetry forbids. Where it makes a site's atoms differ, the largest is given.", "The remaining notes are on the crystal's structure and ground state.", "r²SCAN puts the magnetic metals Cr, Fe and Co too low in energy beside many of their compounds, so one that has been made can seem unstable, most of all where that element is among its competing phases.", "r²SCAN can give a metal moments that are too large, or that the real one lacks, and can choose the wrong order."], "values": {"sites": {"Ti": {"Vzz_1e21_V_per_m2": 0.0}, "Fe": {"Vzz_1e21_V_per_m2": -9.98, "asymmetry": 0.0, "Vzz_axis": "along ⟨111⟩"}, "Sn": {"Vzz_1e21_V_per_m2": 0.0}}}, "structure": {"cell": {"a": 6.923}, "sites": [["Ti", "4a", 0, 0, 0], ["Fe", "16e", 0.6251, 0.6251, 0.6251], ["Sn", "4c", 0.25, 0.25, 0.25]], "relaxed_in": "r²SCAN", "starting_structure": "a calculated one from the Alexandria database"}, "ground_state": {"method": "r²SCAN", "program": "dft", "energy_above_hull_meV_per_atom": 6, "magnetic_order": "ferrimagnetic"}, "notes_on_the_results": {"notes": ["Among the atoms of Fe, Vzz lies along 4 different directions.", "By Löwdin's projections, Fe's d orbitals hold 6.81 electrons, and dxy + dx²−y² − (dxz + dyz)/2 − dz² is −0.17, with z along the axis of Vzz. These counts move charge from anions to cations, so they compare only between sites with like neighbours, and to about 0.03 electron. A positive imbalance makes Vzz more positive, but uneven p orbitals, which aren't counted, often outweigh it."]}, "run_times": {"this_property": ["r²SCAN single point with electric field gradients (6 atoms, 17×17×17 k-mesh, spin-polarised): 40 s on 16 vCPUs (AMD EPYC).", "r²SCAN single point with electric field gradients (6 atoms, 13×13×13 k-mesh, spin-polarised): 63 s on 4 vCPUs (AMD EPYC).", "r²SCAN single point (6 atoms, 10×10×10 k-mesh, spin-polarised): 38 s on 4 vCPUs (AMD EPYC).", "Together these used 17 vCPU-minutes."]}}